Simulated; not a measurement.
{"formula": "GaN", "space_group": "P6_3mc", "property": "an insulator's quasiparticle gap, as photoemission measures it", "method": {"name": "G₀W₀, starting from the crystal as relaxed in r²SCAN", "program": "dft", "settings": {"start": "HSE06"}, "as_run": ["G₀W₀ from HSE06, by the DFT code, on the structure that r²SCAN relaxed in the DFT code, with the screening's full dependence on frequency and without spin–orbit coupling or phonons."], "by_quantity": ["band gap, least direct gap: G₀W₀ from HSE06"], "in_general": "One step of many-body perturbation theory corrects a starting functional's band edges for screened exchange and correlation. Excitons, phonons and spin–orbit coupling, which usually lower absorption edges, are left out. Started from r²SCAN it averaged 0.1 eV above 24 simple solids' measured gaps, and started from HSE06 0.3, scattering by 0.2. From r²SCAN, shallow filled d levels left gaps too narrow, by 1.4 eV in CuCl and 0.5 in ZnO, probably partly because our basis is incomplete. The DFT code calculates the quasiparticle levels. Our own scripts extrapolate them in plane waves and k-points, interpolate the corrections onto the crystal's denser bands, and for heavy atoms may estimate spin–orbit coupling from its effect in r²SCAN."}, "notes": ["G₀W₀ from HSE06, by the DFT code, on the structure that r²SCAN relaxed in the DFT code, with the screening's full dependence on frequency and without spin–orbit coupling or phonons."], "values": {"band_gap_by_G₀W₀_from_HSE06_in_eV": 3.82, "least_direct_gap_by_G₀W₀_from_HSE06_in_eV": 3.82, "excess_of_the_least_direct_gap_over_the_band_gap_by_G₀W₀_from_HSE06_in_eV": 0}, "structure": {"cell": {"a": 3.183, "c": 5.183}, "sites": [["Ga", "2b", "1/3", "2/3", 0], ["N", "2b", "1/3", "2/3", 0.3769]], "relaxed_in": "r²SCAN", "starting_structure": "a calculated one from the Materials Project"}, "notes_on_the_results": {"notes": ["Band gap by G₀W₀: 3.82 eV, direct, at Γ.", "In HSE06, G₀W₀'s two edge states lie 3.20 eV apart. With bare exact exchange in place of HSE06's exchange and correlation they would lie 10.1 eV apart, so screening takes back 6.3 eV. The quasiparticles' weights Z are 0.80 at the top and 0.84 at the bottom.", "Convergence: 144 k-points, with the screening and the empty bands cut off at 100 eV, give an unconverged 3.64 eV. Extrapolating the mesh, from 75 and 144 points, changes that by 0.00 eV. Extrapolating the basis, by runs with harder PAW files and cutoffs of up to 400 eV on a coarser mesh, from r²SCAN, and by a remainder that is fitted to higher cutoffs in small cells, changes it by +0.19 eV. The numerical error is about ±0.06 eV, mostly from the basis.", "Spin–orbit coupling changes r²SCAN's gap by under 0.02 eV."], "on_the_method": {"caveats": ["The numerical error is about ±0.06 eV, mostly from the basis."], "uncertainty_of_the_calculation": {"band gap": "0.06 eV"}}}, "run_times": {"this_calculation": ["G₀W₀@HSE06 quasiparticle energies with their ground state, 2 runs (4 atoms, 121 bands, 100 eV screening cutoff): 1.9 min (75 k-points) and 3.3 min (144 k-points) on 4 vCPUs (Intel Xeon).", "G₀W₀@r²SCAN quasiparticle energies with their ground state, 4 runs (4 atoms, 18 k-points): from 13 s (121 bands, 100 eV screening cutoff) to 13 min (852 bands, 400 eV screening cutoff) on 4 vCPUs (Intel Xeon), summing to 17 min.", "r²SCAN single point with band energies (4 atoms, 245 k-points, bands at 25 k-points): 7 s on 4 vCPUs (Intel Xeon).", "r²SCAN+SOC single point with band energies (4 atoms, 245 k-points, with a search for the band edges over many further k-points): 25 s on 4 vCPUs (Intel Xeon).", "Together these used 90 vCPU-minutes."]}}